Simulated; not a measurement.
{"material": "amorphous Al₀.₆Y₀.₄O₁.₅ on 4H-SiC", "family": "amorphous insulators on GaN and silicon carbide", "design": {"channel": "4H-SiC", "host": "Al", "guest": "Y", "share": 0.4, "nitrogen": 0}, "what": "one cell of amorphous Al₀.₆Y₀.₄O₁.₅", "formula": "Al26Y18O66", "method": "Quenched from the melt with the learned potential PET-MAD, which also gave the vibrations, and relaxed with its cell in r²SCAN (our DFT code). The gap with vibrations is from one snapshot, so its difference from the gap at rest is noisy. A gap is at Γ. It passes over one filled level for every 20 anions, and up to as many empty ones that are spread over fewer than ten atoms. The optical permittivity is from r²SCAN in VASP.", "check_against_measurements": {"summary": "Barriers for holes were compared with 18 photoemission values from three groups, mostly of simple oxides on GaN. A change of insulator within one group's values was 0.63 eV off, against 1.03 eV for predicting no change, but among the metal oxides alone it was hardly better than predicting no change. Barriers for electrons failed the same check (1.6 eV off, no better than no change), and oxynitrides, the interface's own dipole and the other properties are unchecked.", "properties": {"barrier for holes": {"bar": "missed, with an error in a change of 0.63 eV, where 0.5 was allowed and predicting no change gives 1.03", "least_change_taken_as_resolved": "0.65 eV"}}, "failed": {"barrier for electrons": "an error in a change of 1.63 eV, against a bar of 0.50 and 1.60 for predicting no change"}}, "known_limit": "Against 12 measured cases on GaN and SiC, ten of this method's conduction edges were within about 0.8 eV, as often high as low. MgO's was about 3 eV too low, and that of an oxide of Al and Ti 1.5 eV too high. So a change in the barrier for electrons between insulators was no better than predicting none.", "caveats": ["By our own rule, a cell is partly crystallised if its cations' strongest Bragg peak is over half a perfect crystal's. Glassy ones have 0.15 to 0.4 of it, and some lie between.", "The hybrid's gaps of these glasses can miss those of real films by about 2 eV either way. Silica's is 9.9 eV against a measured 8.9 (Afanas'ev and Stesmans, 2000), and MgO's barriers on GaN are 2.3 eV for holes and 0.1 for electrons, against a measured 1.2 and 2.8 (Supardan and colleagues, 2019)."], "quench_ps": 13.8, "partly_crystallised": false, "density_g_cm3": 3.8, "optical_permittivity_zz": 3.083, "gap_ev": {"r2scan": 4.523, "hse06": 5.554, "dielectric_dependent_pbe0": 6.981, "dielectric_dependent_pbe0_with_vibrations": 6.759}, "cations": {"Al": {"anions_around": 4.385, "median_bond_angstrom": 1.782}, "Y": {"anions_around": 6.222, "median_bond_angstrom": 2.301}}, "largest_force_left_ev_angstrom": 0.032, "structure_from_learned_potential": {"lattice_angstrom": [[11.342, 0.0, 0.0], [0.0, 11.342, 0.0], [0.0, 0.0, 11.342]], "sites_fractional": [["Y", 0.4786, 0.4217, 0.1452], ["O", 0.6214, 0.2048, 0.5213], ["O", 0.5015, 0.6137, 0.1855], ["Al", 0.3319, 0.7512, 0.6426], ["Al", 0.2147, 0.2795, 0.2611], ["Y", 0.8429, 0.5164, 0.6778], ["O", 0.7698, 0.0869, 0.3674], ["Al", 0.2683, 0.8574, 0.8866], ["Al", 0.0461, 0.2774, 0.0675], ["O", 0.7948, 0.4659, 0.8693], ["Al", 0.8571, 0.6787, 0.1018], ["O", 0.9534, 0.6346, 0.9908], ["Y", 0.1338, 0.5854, 0.0026], ["Al", 0.4884, 0.3756, 0.8528], ["Al", 0.3031, 0.2719, 0.6836], ["Al", 0.5363, 0.121, 0.77], ["O", 0.6131, 0.9173, 0.2396], ["Y", 0.9731, 0.9808, 0.5121], ["Al", 0.6266, 0.5506, 0.5386], ["O", 0.2212, 0.0023, 0.9235], ["O", 0.2111, 0.4175, 0.6289], ["O", 0.9022, 0.1156, 0.6364], ["O", 0.0773, 0.388, 0.9514], ["Al", 0.161, 0.1866, 0.4693], ["O", 0.8323, 0.3556, 0.2787], ["O", 0.9979, 0.175, 0.4248], ["Al", 0.0786, 0.6797, 0.5413], ["O", 0.3823, 0.8138, 0.5138], ["O", 0.5811, 0.3817, 0.3022], ["O", 0.9933, 0.0063, 0.9393], ["O", 0.4658, 0.0377, 0.4101], ["O", 0.6742, 0.4162, 0.0916], ["O", 0.1779, 0.2478, 0.7744], ["Y", 0.6463, 0.005, 0.4854], ["Y", 0.3551, 0.0086, 0.5832], ["Y", 0.3494, 0.1447, 0.9774], ["O", 0.2189, 0.5196, 0.8397], ["O", 0.0006, 0.898, 0.7074], ["O", 0.59, 0.639, 0.4206], ["O", 0.4147, 0.634, 0.709], ["Al", 0.7773, 0.3048, 0.1373], ["O", 0.7121, 0.6493, 0.0538], ["O", 0.3441, 0.506, 0.4248], ["O", 0.1541, 0.9262, 0.1428], ["Y", 0.5532, 0.7793, 0.0734], ["Al", 0.1307, 0.3949, 0.7993], ["O", 0.5431, 0.423, 0.5652], ["O", 0.7178, 0.0992, 0.8181], ["Y", 0.7, 0.5302, 0.2938], ["O", 0.3616, 0.307, 0.2449], ["Al", 0.6962, 0.515, 0.9735], ["O", 0.7222, 0.1619, 0.0967], ["O", 0.8985, 0.3375, 0.0505], ["Al", 0.9234, 0.3784, 0.8959], ["O", 0.815, 0.7795, 0.8], ["O", 0.3655, 0.8268, 0.0084], ["Y", 0.0593, 0.0861, 0.7703], ["O", 0.7637, 0.4881, 0.487], ["O", 0.6966, 0.9342, 0.0012], ["O", 0.1525, 0.7586, 0.9137], ["O", 0.1512, 0.0625, 0.5706], ["O", 0.6582, 0.6083, 0.6788], ["O", 0.4341, 0.3207, 0.9832], ["Al", 0.6269, 0.3136, 0.6307], ["O", 0.966, 0.9668, 0.3117], ["O", 0.99, 0.4358, 0.7551], ["O", 0.1201, 0.625, 0.195], ["O", 0.8719, 0.617, 0.2435], ["O", 0.1847, 0.1336, 0.3143], ["Al", 0.4694, 0.9743, 0.2696], ["Al", 0.5491, 0.6317, 0.7863], ["Al", 0.2963, 0.5284, 0.7084], ["Y", 0.0098, 0.4868, 0.2851], ["O", 0.8984, 0.8267, 0.1221], ["O", 0.9445, 0.672, 0.6191], ["Al", 0.1025, 0.0408, 0.0424], ["Y", 0.7936, 0.9895, 0.1906], ["O", 0.3836, 0.1457, 0.7421], ["Al", 0.2072, 0.4641, 0.4807], ["O", 0.5794, 0.2755, 0.7729], ["Al", 0.8225, 0.191, 0.7424], ["O", 0.5542, 0.0018, 0.6667], ["O", 0.5581, 0.5122, 0.891], ["O", 0.3144, 0.8698, 0.7383], ["Al", 0.3073, 0.9055, 0.1296], ["Y", 0.6674, 0.8939, 0.8027], ["O", 0.0825, 0.5524, 0.4509], ["Al", 0.0322, 0.1034, 0.2873], ["O", 0.3116, 0.2171, 0.5335], ["O", 0.5249, 0.0769, 0.9195], ["Y", 0.4148, 0.6778, 0.3623], ["O", 0.7794, 0.3174, 0.655], ["O", 0.1636, 0.3369, 0.4035], ["O", 0.2128, 0.653, 0.6211], ["O", 0.1727, 0.1833, 0.0473], ["Y", 0.9711, 0.8218, 0.9097], ["O", 0.0684, 0.8043, 0.4519], ["O", 0.9275, 0.228, 0.8457], ["O", 0.5604, 0.7562, 0.8731], ["Al", 0.671, 0.0853, 0.9725], ["Y", 0.0501, 0.7982, 0.2572], ["Al", 0.8819, 0.8054, 0.6645], ["O", 0.3858, 0.3954, 0.7427], ["O", 0.394, 0.0372, 0.1435], ["O", 0.9877, 0.1329, 0.1438], ["Y", 0.8142, 0.2543, 0.4476], ["O", 0.1094, 0.3596, 0.1833], ["O", 0.7904, 0.8894, 0.5713], ["O", 0.3814, 0.8403, 0.2505], ["Y", 0.457, 0.3106, 0.4208]]}, "structure_after_r2scan": {"lattice_angstrom": [[11.638, 0.216, -0.154], [0.216, 11.247, -0.194], [-0.154, -0.194, 11.22]], "sites_fractional": [["Y", 0.4862, 0.4072, 0.1532], ["O", 0.6127, 0.2082, 0.5281], ["O", 0.5006, 0.5984, 0.1921], ["Al", 0.3116, 0.7472, 0.6451], ["Al", 0.2285, 0.2583, 0.2428], ["Y", 0.8331, 0.54, 0.6932], ["O", 0.7701, 0.0899, 0.3702], ["Al", 0.2573, 0.8442, 0.8915], ["Al", 0.0598, 0.2833, 0.069], ["O", 0.7894, 0.4641, 0.8767], ["Al", 0.8466, 0.6804, 0.0969], ["O", 0.9386, 0.6459, 0.9781], ["Y", 0.1175, 0.5991, 0.9915], ["Al", 0.482, 0.378, 0.8543], ["Al", 0.3048, 0.2589, 0.695], ["Al", 0.5464, 0.1226, 0.7744], ["O", 0.6175, 0.9027, 0.2144], ["Y", 0.9679, 0.9873, 0.4997], ["Al", 0.6178, 0.5601, 0.5473], ["O", 0.2566, 0.9863, 0.9662], ["O", 0.2012, 0.4133, 0.6263], ["O", 0.8949, 0.135, 0.6174], ["O", 0.0774, 0.3842, 0.9488], ["Al", 0.1727, 0.1806, 0.4659], ["O", 0.8304, 0.3584, 0.2856], ["O", 0.0055, 0.1919, 0.4172], ["Al", 0.0696, 0.673, 0.5321], ["O", 0.3637, 0.8054, 0.5183], ["O", 0.5779, 0.3827, 0.3195], ["O", 0.034, 0.0156, 0.9279], ["O", 0.4794, 0.0062, 0.4153], ["O", 0.6762, 0.4151, 0.0964], ["O", 0.1748, 0.2446, 0.7706], ["Y", 0.6526, 0.0155, 0.495], ["Y", 0.3647, 0.9974, 0.5884], ["Y", 0.376, 0.1362, 0.9875], ["O", 0.2072, 0.5193, 0.838], ["O", 0.9868, 0.9119, 0.6995], ["O", 0.5786, 0.6464, 0.428], ["O", 0.3957, 0.6335, 0.7202], ["Al", 0.79, 0.3108, 0.1376], ["O", 0.703, 0.6535, 0.0481], ["O", 0.3385, 0.5089, 0.4322], ["O", 0.161, 0.926, 0.1523], ["Y", 0.5308, 0.7534, 0.0852], ["Al", 0.1227, 0.3952, 0.7917], ["O", 0.5376, 0.4358, 0.5743], ["O", 0.7206, 0.1097, 0.7967], ["Y", 0.6953, 0.5305, 0.3052], ["O", 0.3736, 0.2886, 0.2387], ["Al", 0.6879, 0.5125, 0.9771], ["O", 0.7434, 0.1671, 0.0921], ["O", 0.9105, 0.3529, 0.0614], ["Al", 0.9228, 0.3823, 0.8994], ["O", 0.8146, 0.7765, 0.7811], ["O", 0.3478, 0.785, 0.0105], ["Y", 0.0531, 0.0926, 0.7548], ["O", 0.7549, 0.5031, 0.4993], ["O", 0.7639, 0.9495, 0.9717], ["O", 0.1292, 0.771, 0.9095], ["O", 0.147, 0.0626, 0.5665], ["O", 0.6407, 0.625, 0.69], ["O", 0.4402, 0.3175, 0.9832], ["Al", 0.6213, 0.3226, 0.6348], ["O", 0.9665, 0.9808, 0.2999], ["O", 0.98, 0.4396, 0.7578], ["O", 0.1014, 0.6266, 0.1855], ["O", 0.8531, 0.6094, 0.2335], ["O", 0.1885, 0.1211, 0.3116], ["Al", 0.4806, 0.9561, 0.2672], ["Al", 0.5311, 0.6368, 0.7939], ["Al", 0.2849, 0.5242, 0.7088], ["Y", 0.9984, 0.4883, 0.2701], ["O", 0.8947, 0.8255, 0.1297], ["O", 0.9428, 0.6712, 0.6111], ["Al", 0.1267, 0.0465, 0.0491], ["Y", 0.7891, 0.9873, 0.1916], ["O", 0.3905, 0.1416, 0.768], ["Al", 0.205, 0.4582, 0.4762], ["O", 0.5749, 0.2801, 0.7741], ["Al", 0.8194, 0.2045, 0.7335], ["O", 0.5533, 0.995, 0.6714], ["O", 0.55, 0.5149, 0.8944], ["O", 0.2968, 0.8694, 0.7436], ["Al", 0.3089, 0.9022, 0.1178], ["Y", 0.6614, 0.8839, 0.8095], ["O", 0.0785, 0.541, 0.4402], ["Al", 0.0374, 0.1123, 0.2813], ["O", 0.3234, 0.1957, 0.5471], ["O", 0.5575, 0.0704, 0.9245], ["Y", 0.408, 0.6747, 0.3663], ["O", 0.7696, 0.3329, 0.6573], ["O", 0.2071, 0.3204, 0.4017], ["O", 0.2002, 0.6486, 0.6184], ["O", 0.2011, 0.1894, 0.0695], ["Y", 0.9491, 0.8456, 0.914], ["O", 0.0585, 0.8004, 0.4464], ["O", 0.9207, 0.2301, 0.8451], ["O", 0.5496, 0.7641, 0.8827], ["Al", 0.7071, 0.0945, 0.9561], ["Y", 0.0535, 0.8068, 0.2508], ["Al", 0.8823, 0.8117, 0.6508], ["O", 0.3767, 0.3917, 0.7442], ["O", 0.4075, 0.0225, 0.1443], ["O", 0.0097, 0.1419, 0.1319], ["Y", 0.8177, 0.2592, 0.454], ["O", 0.117, 0.359, 0.1945], ["O", 0.7988, 0.8922, 0.5477], ["O", 0.3923, 0.8278, 0.2398], ["Y", 0.4424, 0.3222, 0.4281]]}, "run_times": ["r²SCAN and HSE06 on the channel's crystal in our DFT code (8 atoms): 8 s on 16 vCPUs (Intel Xeon).", "melt, quench and vibrations of the glass with PET-MAD, 6 runs (110 atoms): 780 to 2,327 s each on 4 vCPUs (AMD EPYC, Intel Xeon).", "r²SCAN relaxation of the glass in our DFT code, 6 runs (110 atoms): 88 to 298 s each on 16 vCPUs (AMD EPYC, Intel Xeon).", "levels of the glass in our DFT code, once with HSE06 and twice with dielectric-dependent PBE0, 6 runs (110 atoms): 151 to 569 s each on 16 vCPUs (AMD EPYC).", "melt and quench of the insulator on the channel with PET-MAD, 10 runs (285 atoms): 1,357 to 2,063 s each on 16 vCPUs (AMD EPYC, Intel Xeon).", "r²SCAN relaxation of the stack in our DFT code, 10 runs (381 atoms): 159 to 447 s each on 16 vCPUs (AMD EPYC, Intel Xeon)."]}